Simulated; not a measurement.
{"formula": "CsTiON", "space_group": "Pca2_1", "property": "relaxed structure and formation energy", "method": {"name": "r²SCAN", "program": "dft", "known_error": "On compounds other than oxides and halides in our tests, it missed measured formation enthalpies by 0.06 eV per atom and volumes by 1.6% on average. Its competing phases and elements may have used any of our builds. Put on one zero, their energies agreed within 0.13 meV per atom in nine of ten, but about one magnetic run in fifty ended in another state."}, "notes": ["A learned potential took the relaxation's first steps, and DFT finished it. No distortion of lower symmetry was looked for, except any that an order of spins or orbitals brings, so the crystal may be unstable against one.", "The hull is built from a list of measured and predicted phases of these elements, in the same method. Most of those were relaxed by a learned potential and then loosely by DFT, which in a few left the potential's cell as it was.", "In our tests the cohesive energies of 22 transition metals missed by 0.4 eV per atom on average, and a compound carries its elements' errors in proportion.", "The formation energy is relative to bcc Cs, ω-Ti (lower in r²SCAN than its usual form), O₂ molecules and N₂ molecules.", "Our list of phases has no other structure of this formula, so none was compared.", "The gap in r²SCAN is typically 20 to 30% too narrow, by our tests."], "values": {"formation_energy_eV_per_atom": -2.0, "energy_above_hull_meV_per_atom": 11, "cohesive_energy_eV_per_atom": 5.25, "band_gap_eV": 2.77, "gap_is_direct": false, "least_direct_gap_eV": 2.86, "density_g_per_cm3": 4.56, "volume_Å3_per_atom": 19.17, "magnetic_order": "none", "dimensions_of_bonding": 3, "is_polar": true, "nearest_neighbours_Å": {"Ti–O": 1.76, "Ti–N": 1.94, "Cs–O": 2.96}, "neighbours": {"Cs": "5 O at 2.96 to 3.31 Å and 1 N at 3.20 Å [2 more N at 3.89 to 3.93 Å]", "Ti": "1 O at 1.76 Å and 3 N (1 at 1.94, 1 at 1.95 and 1 at 1.96 Å) [TiON₃ tetrahedron, angles 106 to 117°]", "O": "1 Ti at 1.76 Å and 5 Cs at 2.96 to 3.31 Å", "N": "3 Ti (1 at 1.94, 1 at 1.95 and 1 at 1.96 Å) and 1 Cs at 3.20 Å"}, "shortest_distances_of_other_pairs_Å": {"Ti–Ti": 3.36, "Cs–Ti": 3.65, "Cs–Cs": 3.79}, "lowest_mixture_of_other_formulas": [{"formula": "Cs6Ti2O7", "space_group": "P2_1/c", "share_of_atoms": 0.536, "formation_energy_eV_per_atom": -2.397, "structure_is_from": "the Materials Project"}, {"formula": "Ti9N10", "space_group": "P-1", "share_of_atoms": 0.377, "formation_energy_eV_per_atom": -1.882, "structure_is_from": "our own calculations"}, {"formula": "CsN2", "space_group": "Immm", "share_of_atoms": 0.077, "formation_energy_eV_per_atom": -0.231, "structure_is_from": "our own calculations"}, {"formula": "Cs", "share_of_atoms": 0.01}], "energy_above_that_mixture_meV_per_atom": 11}, "structure": {"cell": {"a": 6.145, "b": 8.834, "c": 5.65}, "sites": [["Cs", "4a", 0.0449, 0.1504, 0], ["Ti", "4a", 0.0959, 0.5788, 0.0151], ["O", "4a", 0.0562, 0.776, 0.9996], ["N", "4a", 0.1387, 0.5251, 0.3478]], "relaxed_in": "r²SCAN", "before_relaxation": {"source": "a calculated one from the Open Quantum Materials Database", "space_group": "Pca2_1", "cell": {"a": 6.132, "b": 8.869, "c": 5.674}, "sites": [["Cs", "4a", 0.042, 0.1483, 0], ["Ti", "4a", 0.0923, 0.5803, 0.0182], ["O", "4a", 0.0464, 0.7805, 0.9992], ["N", "4a", 0.1394, 0.5295, 0.3514]]}}, "notes_on_the_results": {"notes": ["Through its 1 O and 3 N, Ti shares corners with 6 Ti (Ti–N–Ti 119 to 121°). That count leaves out Cs.", "No moments survive from a start with parallel spins.", "The band gap is indirect, from Γ to a point near k = (0.25, 0, 0). At their nearest, the two edges' k-points lie 0.26 Å⁻¹ apart. The least direct gap lies at a point near k = (0.18, 0, 0). Here k is in the reciprocal axes of the conventional cell."]}, "run_times": {"relaxation_and_ground_state": ["The learned potential PET-MAD, first guess at the structure, which DFT may not use (16 atoms): 8 s on 4 vCPUs (AMD EPYC).", "r²SCAN single point, 2 runs (16 atoms): 32 s (36 k-points, spin-polarised) and 59 s (120 k-points) on 4 vCPUs (Intel Xeon).", "r²SCAN relaxation (16 atoms, 36 k-points, 6 steps): 45 s on 4 vCPUs (Intel Xeon).", "r²SCAN single point with band energies (16 atoms, 36 k-points, bands at 74 k-points): 19 s on 16 vCPUs (AMD EPYC).", "r²SCAN single point with band energies (16 atoms, 36 k-points, bands at 21 k-points): 28 s on 4 vCPUs (Intel Xeon).", "Together these used 17 vCPU-minutes."]}}